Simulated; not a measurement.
{"material": "amorphous Ta₅₁Zr₂₆Ti₂₃ oxide", "family": "optical oxide films and glasses", "design": {"base": "Ta", "second": "Ti", "second_percent": 23, "third": "Zr", "third_percent": 26, "fourth": null, "fourth_percent": 0}, "nominal_atomic_percent": {"O": 69.28, "Ta": 15.67, "Ti": 7.07, "Zr": 7.99}, "method": "One cell of this glass, which learned potentials quenched from the melt and DFT then relaxed. One cell's values scatter about the glass's. Springs kept the hot anions from pairing. So fast a quench leaves more disorder than a real glass has, and the composition may really crystallise or unmix. VASP then calculated the cells in r²SCAN+rVV10 at one k-point, without spin. A cell counts as relaxed if no force is over 0.15 eV/Å. A learned potential proposes how the ions follow a strain or a field, and directions in which it slides are pinned. That can leave one cell's modulus a fifth too high. The moduli are Voigt's averages, an upper bound. Neighbours are counted within 1.32 times the cation's usual distance to its three nearest anions, and their means are over the cations. The mean bond length averages each kind of bond's median. The formation energy is from the elements' crystals and molecules, whose runs had their own cutoff and k-meshes, with no correction. The electrons' responses are plain r²SCAN's. The spectrum is of independent electrons on a finer mesh, with the empty bands raised by HSE06's shift. Tauc's line is fitted where α is 30,000 to 200,000 per cm, and no gap is given where it ends well below the cells' lowest transitions. The index is at 633 nm, from ε∞ in a finite field, with that spectrum's dispersion.", "check_against_measurements": {"summary": "Against measurements on dense films and bulk glasses of oxides and oxynitrides, this method's mean error, and its root-mean-square error in a change, were: density 1% low and 5% (45 cases); Young's modulus 18% low and 21% (29 cases); index 1% high and 3% (34 cases); dielectric constant κ 3% low and 37% (76 cases); Tauc gap 13% low and 23% (31 cases, and 1 with no value). Over amorphous materials of all sorts, they were 1% high and 2% for 50 bond lengths, and 1% high and 13% for 53 coordination numbers. No formation energy or thermal conductivity was compared.", "properties": {"density": {"bar": "met", "least_change_taken_as_resolved": "12%"}, "Young's modulus": {"bar": "missed, with an error in a change of 21% (23% among films), against a bar of 11% and 64% for predicting no change", "least_change_taken_as_resolved": "26%"}, "refractive index": {"bar": "missed, with an error in a change of 4.1% among films, against a bar of 3.5% and 19% for predicting no change", "least_change_taken_as_resolved": "7%"}, "dielectric constant κ": {"bar": "missed, with an error in a change of 37% (45% among films), against a bar of 15% and 90% for predicting no change", "least_change_taken_as_resolved": "57%"}, "Tauc gap": {"bar": "missed, with an error in a change of 23%, against a bar of 9% and 39% for predicting no change", "least_change_taken_as_resolved": "26%"}, "mean bond length": {"bar": "missed, with an error in a change of 2.7% among films, against a bar of 2% and 22% for predicting no change", "least_change_taken_as_resolved": "4%"}, "mean coordination number": {"bar": "missed, with an error in a change of 13% (15% among films), against a bar of 10% and 69% for predicting no change", "least_change_taken_as_resolved": "17%"}}}, "atoms_in_the_cell": {"O": 72, "Ta": 16, "Ti": 8, "Zr": 8}, "density_g_per_cm3": 6.355, "youngs_modulus_gpa": 116.382, "mean_coordination": 5.875, "mean_bond_length_angstrom": 2.016, "formation_energy_ev_per_atom": -3.225, "bulk_modulus_gpa": 107.232, "shear_modulus_gpa": 44.114, "failures": [], "structure_from_the_learned_potential": {"cubic_cell_side_angstrom": 11.084, "positions_angstrom": {"O": [[3.352, 7.872, 3.423], [3.46, 10.295, 4.586], [0.857, 10.675, 4.701], [8.787, 2.873, 1.491], [10.165, 6.552, 2.344], [10.894, 0.827, 8.349], [4.058, 6.888, 0.665], [2.962, 3.13, 6.383], [6.176, 1.597, 1.547], [10.482, 5.49, 5.243], [10.939, 9.432, 2.883], [4.779, 5.053, 5.492], [1.888, 4.881, 4.644], [10.822, 2.656, 10.519], [2.323, 2.336, 3.493], [0.418, 4.745, 8.872], [2.209, 7.849, 9.237], [6.859, 2.871, 10.255], [2.965, 5.661, 7.368], [7.561, 1.698, 7.339], [6.047, 10.325, 3.461], [0.206, 3.143, 6.852], [8.873, 3.43, 8.668], [2.278, 9.914, 2.204], [0.809, 0.794, 0.893], [10.171, 9.962, 10.154], [8.953, 0.971, 10.336], [9.054, 3.194, 5.448], [9.223, 5.839, 7.516], [6.926, 4.442, 6.97], [4.818, 1.089, 9.661], [0.922, 7.522, 4.188], [10.348, 1.502, 3.511], [8.603, 8.315, 0.299], [9.668, 9.068, 5.36], [1.782, 3.53, 1.008], [0.036, 9.295, 7.859], [9.188, 4.861, 10.739], [3.608, 1.129, 0.828], [6.676, 10.526, 0.238], [10.776, 3.947, 2.975], [2.404, 5.304, 10.488], [6.588, 10.401, 8.709], [4.645, 6.092, 9.168], [6.153, 7.441, 4.084], [5.918, 8.374, 9.861], [8.361, 8.392, 2.976], [4.84, 0.555, 6.807], [1.437, 10.453, 10.044], [4.466, 3.855, 0.635], [5.026, 3.472, 8.182], [3.863, 7.445, 5.861], [1.706, 5.867, 2.141], [4.123, 5.096, 3.034], [10.17, 0.474, 5.976], [6.219, 9.459, 5.985], [4.232, 8.68, 8.08], [7.573, 1.857, 3.586], [0.787, 6.861, 6.978], [2.454, 2.515, 9.368], [8.046, 4.772, 3.725], [8.127, 10.691, 4.504], [2.162, 0.532, 7.282], [8.187, 7.24, 5.698], [4.834, 1.789, 4.427], [1.895, 9.079, 6.147], [6.097, 6.813, 7.318], [10.39, 7.278, 9.264], [8.93, 10.834, 2.168], [3.803, 9.595, 10.854], [0.37, 8.241, 0.495], [8.21, 8.592, 8.197]], "Ta": [[9.983, 10.745, 4.007], [4.517, 6.656, 4.273], [7.641, 8.743, 4.622], [0.708, 10.684, 6.73], [8.812, 2.926, 10.734], [9.857, 8.246, 1.691], [8.916, 3.139, 3.477], [3.217, 5.321, 1.182], [0.405, 5.773, 3.586], [1.412, 3.729, 10.208], [6.185, 8.61, 7.742], [5.176, 2.216, 0.186], [2.575, 7.633, 7.276], [5.012, 0.011, 4.996], [1.919, 9.118, 3.927], [2.473, 10.768, 0.584]], "Ti": [[10.879, 0.606, 10.161], [6.972, 3.057, 8.203], [5.391, 10.367, 10.121], [4.2, 7.583, 9.996], [4.956, 5.254, 7.46], [9.875, 5.506, 9.185], [0.537, 8.615, 9.84], [7.272, 0.342, 2.594]], "Zr": [[9.852, 7.803, 7.053], [8.19, 9.754, 10.049], [8.338, 5.179, 5.705], [1.183, 4.783, 6.564], [3.645, 3.452, 4.519], [3.672, 1.825, 7.785], [9.658, 2.087, 7.124], [0.836, 2.312, 2.344]]}}, "structure_relaxed_by_dft": {"cubic_cell_side_angstrom": 11.048, "positions_angstrom": {"O": [[3.339, 7.864, 3.383], [3.502, 10.272, 4.616], [0.907, 10.716, 4.735], [8.793, 2.777, 1.464], [10.16, 6.716, 2.385], [10.902, 0.819, 8.307], [4.052, 6.903, 0.694], [2.93, 3.125, 6.378], [6.156, 1.585, 1.478], [10.418, 5.469, 5.248], [11.039, 9.371, 2.981], [4.745, 5.046, 5.494], [1.863, 4.883, 4.633], [10.799, 2.622, 10.485], [2.232, 2.324, 3.513], [0.398, 4.718, 8.835], [2.229, 7.813, 9.245], [6.836, 2.876, 10.209], [2.945, 5.648, 7.357], [7.506, 1.701, 7.279], [5.952, 10.373, 3.28], [0.182, 3.108, 6.79], [8.849, 3.399, 8.632], [2.34, 9.947, 2.26], [0.786, 0.77, 0.9], [10.158, 9.926, 10.132], [8.926, 0.948, 10.238], [8.995, 3.113, 5.407], [9.175, 5.811, 7.525], [6.9, 4.46, 6.973], [4.82, 1.076, 9.629], [0.974, 7.469, 4.26], [10.258, 1.44, 3.447], [8.562, 8.273, 0.24], [9.654, 9.008, 5.335], [1.787, 3.529, 1.013], [0.052, 9.253, 7.854], [9.153, 4.822, 10.728], [3.58, 1.177, 0.825], [6.733, 10.466, 0.311], [10.668, 3.948, 2.976], [2.372, 5.324, 10.458], [6.544, 10.403, 8.706], [4.616, 6.106, 9.138], [6.116, 7.413, 4.111], [5.897, 8.376, 9.824], [8.252, 8.216, 2.946], [4.897, 0.609, 6.754], [1.455, 10.424, 10.01], [4.462, 3.903, 0.626], [5.007, 3.485, 8.176], [3.845, 7.433, 5.855], [1.66, 5.848, 2.135], [4.084, 5.074, 3.028], [10.101, 0.425, 5.97], [6.225, 9.458, 5.911], [4.202, 8.703, 8.047], [7.543, 1.713, 3.457], [0.772, 6.838, 6.988], [2.488, 2.524, 9.362], [7.926, 4.687, 3.718], [8.101, 10.563, 4.347], [2.223, 0.485, 7.314], [8.189, 7.166, 5.698], [4.803, 1.838, 4.36], [1.887, 9.049, 6.136], [6.078, 6.841, 7.299], [10.36, 7.257, 9.267], [9.033, 10.463, 2.052], [3.81, 9.58, 10.843], [0.382, 8.29, 0.546], [8.178, 8.606, 8.138]], "Ta": [[10.011, 10.663, 4.033], [4.467, 6.638, 4.258], [7.636, 8.639, 4.607], [0.731, 10.66, 6.749], [8.777, 2.897, 10.672], [9.75, 8.434, 1.675], [8.83, 3.067, 3.445], [3.19, 5.323, 1.185], [0.339, 5.809, 3.543], [1.406, 3.728, 10.173], [6.126, 8.647, 7.692], [5.14, 2.249, 0.157], [2.56, 7.597, 7.279], [5.047, 0.069, 4.939], [1.919, 9.095, 3.968], [2.469, 10.753, 0.622]], "Ti": [[10.882, 0.597, 10.13], [6.93, 3.054, 8.169], [5.399, 10.341, 10.164], [4.175, 7.578, 10.003], [4.953, 5.269, 7.433], [9.83, 5.498, 9.185], [0.555, 8.588, 9.852], [7.256, 0.203, 2.411]], "Zr": [[9.828, 7.758, 7.051], [8.183, 9.729, 9.967], [8.332, 5.124, 5.67], [1.164, 4.76, 6.53], [3.574, 3.463, 4.494], [3.679, 1.822, 7.754], [9.616, 2.051, 7.107], [0.777, 2.334, 2.327]]}}, "run_times": ["melt and quench on the learned potential PET-MAD-S 1.6 (with VASP's single points, to correct its pressure), 6 runs (101 to 104 atoms): 7,155 to 9,514 s each on 4 vCPUs (AMD EPYC).", "r²SCAN+rVV10 relaxation in VASP, 6 runs (101 to 104 atoms): 836 to 4,045 s each on 16 vCPUs (AMD EPYC, Intel Xeon).", "r²SCAN response to a field in VASP, 4 runs (101 atoms): 1,517 to 2,894 s each on 16 vCPUs (AMD EPYC, Intel Xeon).", "r²SCAN+rVV10 force constants in VASP, 4 runs (101 atoms): 440 to 770 s each on 16 vCPUs (AMD EPYC).", "r²SCAN+rVV10 elastic constants in VASP, 6 runs (101 to 104 atoms): 1,084 to 1,925 s each on 16 vCPUs (AMD EPYC, Intel Xeon).", "HSE06 levels in VASP, 4 runs (101 atoms): 216 to 322 s each on 16 vCPUs (AMD EPYC, Intel Xeon).", "r²SCAN optical spectrum in VASP, 4 runs (101 atoms): 733 to 838 s each on 16 vCPUs (AMD EPYC, Intel Xeon)."]}